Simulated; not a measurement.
{"formula": "HgTe", "space_group": "F-43m", "property": "relaxed structure and formation energy", "method": {"name": "r²SCAN+rVV10", "program": "our DFT code", "known_error": "On compounds with a large volume per atom in our tests, it missed measured formation enthalpies by 0.06 eV per atom and volumes by 1.7% on average. Its competing phases and elements may have used any of our builds. Put on one zero, their energies agreed within 0.13 meV per atom in nine of ten, but about one magnetic run in fifty ended in another state."}, "notes": ["A learned potential took the relaxation's first steps, and DFT finished it. No distortion of lower symmetry was looked for, except any that an order of spins or orbitals brings, so the crystal may be unstable against one.", "The values with spin–orbit coupling rest on a further run, with no atom moved. All the others leave it out. In our tests on six compounds, our DFT code and VASP differed by 0.01 eV per atom on average in the coupling's effect on the formation energy.", "The hull is built from a list of measured and predicted phases of these elements, in the same method. Most of those were relaxed by a learned potential and then loosely by DFT, which in a few left the potential's cell as it was."], "caution": "Some of these results are doubtful; see the notes after them.", "values": {"formation_energy_eV_per_atom": -0.161, "energy_above_hull_meV_per_atom": 0, "cohesive_energy_eV_per_atom": 1.78, "band_gap_eV": 0.0, "states_at_fermi_level_per_eV_per_atom": 0.005, "unenhanced_sommerfeld_coefficient_mJ_per_K2_per_mol_of_atoms": 0.011, "density_g_per_cm3": 7.84, "volume_Å3_per_atom": 34.74, "magnetic_order": "none", "formation_energy_with_spin_orbit_eV_per_atom": -0.179, "band_gap_with_spin_orbit_eV": 0.0, "states_at_fermi_level_with_spin_orbit_per_eV_per_atom": 0.0, "dimensions_of_bonding": 3, "is_polar": false, "nearest_neighbours_Å": {"Hg–Te": 2.83}, "neighbours": {"Hg": "4 Te at 2.83 Å [HgTe₄ tetrahedron]", "Te": "4 Hg at 2.83 Å"}, "lowest_mixture_of_other_formulas": [{"formula": "Hg5Te", "space_group": "Cmmm", "share_of_atoms": 0.6, "formation_energy_eV_per_atom": -0.007, "structure_is_from": "Alexandria"}, {"formula": "Te", "share_of_atoms": 0.4}], "energy_above_that_mixture_meV_per_atom": -157}, "measured": ["Measured at an unlisted temperature: a = 6.460 Å (Delves and Lewis, Journal of Physics and Chemistry of Solids 24, 549, 1963; COD 1537778). The relaxed volume is 3.1% larger.", "The measured band gap is 0 eV, a semimetal, at an unstated temperature, taken here to be of the form with space group F-43m (quoted by Martinez, arXiv:1908.08849, 2019).", "The measured distance between the levels that may invert is −0.3 eV (quoted by Markov et al., arXiv:1801.04324, 2018).", "The measured topological class is that of a semimetal whose bands touch, with its strain fully relaxed, at 15 K, by angle-resolved photoemission, on a film (Brüne et al., arXiv:1101.2627, 2011).", "The measured spin–orbit splitting of the valence-band top is 0.91 eV (quoted by Markov et al., arXiv:1801.04324, 2018).", "The measured electron mass is about 0.03 mₑ, by cyclotron resonance, on thick unstrained films (quoted by Gospodarič et al., arXiv:1904.07561, 2019).", "The measured positron lifetime in the perfect crystal is 274 ps (quoted by Zhang et al., arXiv:1510.06471, 2015).", "The measured bulk modulus is 42.3 GPa (quoted by Toher et al., arXiv:1611.05714, 2016).", "The measured isotropic shear modulus is 14.7 GPa (quoted by Toher et al., arXiv:1611.05714, 2016).", "The measured isotropic Poisson's ratio is 0.344 (quoted by Toher et al., arXiv:1611.05714, 2016).", "The measured hardness is 0.216 GPa, a mean Vickers hardness, by microindentation, on polished sections of the mineral (Young, thesis, 1961).", "The measured Debye temperature is 141 K, from the elastic constants, on a single crystal (Alper, thesis, 1968).", "The measured pressure of the first change of structure is 1.5 GPa, to the cinnabar structure (quoted by Cardona et al., arXiv:0908.2634, 2009).", "The measured melting point is 943 K (quoted by Alper, thesis, 1968).", "The measured heat capacity is 26.58 J/(K·mol of atoms), at 300 K (quoted by Adachi, Properties of Semiconductor Alloys, 2009).", "The measured linear thermal expansion is 4.7 × 10⁻⁶/K, at 300 K (quoted by Adachi, Properties of Semiconductor Alloys, 2009).", "The measured thermal conductivity of the lattice is 2.5 W/(m K) (quoted by Toberer et al., Journal of Materials Chemistry, 2011).", "The measured highest Raman-active phonon that isn't an LO mode is 116 cm⁻¹, the TO mode, at 1.6 K, by Raman spectroscopy (quoted by Cardona et al., arXiv:0908.2634, 2009).", "The measured static permittivity is 20, from infrared reflectivity (quoted by Alper, thesis, 1968).", "The measured electronic permittivity is 14, from infrared reflectivity (quoted by Alper, thesis, 1968).", "The measured electron mobility is 31000 cm²/(V s), the top of a range from 27,000, at room temperature, by the Hall effect, on a (100) film (Feldman et al., Applied Physics Letters, 1987).", "The measured elastic constants are C₁₁ = 59.7 GPa, C₁₂ = 41.5 GPa and C₄₄ = 22.6 GPa (quoted by Markov et al., arXiv:1801.04324, 2018).", "A measured gap includes the effects of vibrations and of spin–orbit coupling, which usually narrow it, and an optical one is lower again by the exciton's binding. Where the gap is indirect, a value that isn't said to be direct or indirect may be the lowest direct gap.", "Measured: cohesive energy 295 kJ/mol (heats of formation).", "Measured: cohesive energy 71.7 kcal/mol.", "Measured: density 8.17 g/cm³.", "Measured: density 8.1 g/cm³ (zincblende, 300 K).", "Measured: density 8.079 g/cm³ (single crystal, 290 K).", "Measured: formation enthalpy -7.6 kcal/mol, or -0.165 eV/atom (298 K).", "Measured: formation enthalpy -33.9 kJ/mol (298 K).", "Measured: volume 33.85 Å³/atom (diffraction).", "Measured: volume 33.50 Å³/atom (diffraction)."], "structure": {"cell": {"a": 6.526}, "sites": [["Hg", "4a", 0, 0, 0], ["Te", "4c", 0.25, 0.25, 0.25]], "relaxed_in": "r²SCAN+rVV10", "before_relaxation": {"source": "a measured one from the Crystallography Open Database", "space_group": "F-43m", "cell": {"a": 6.46}, "sites": [["Hg", "4a", 0, 0, 0], ["Te", "4c", 0.25, 0.25, 0.25]]}}, "notes_on_the_results": {"notes": ["The states at the Fermi level are averaged over about 0.1 eV. The mesh of k-points doesn't resolve so few, so they and the Sommerfeld coefficient are only rough.", "Through its 4 Te, Hg shares corners with 12 Hg (Hg–Te–Hg 109°).", "The formation energy is relative to solid Hg and trigonal Te.", "Another structure of this formula, one from the Materials Project in space group P3_221, lies 9 meV per atom above the crystal.", "The relaxed crystal is itself among the listed phases, one from the Materials Project, and the Materials Project or the COD lists a sample in its space group.", "No lower state came from starting with parallel spins.", "Any gap is under 0.05 eV, as the valence and conduction bands touch or nearly do. They are at most 0.01 eV apart.", "With spin–orbit coupling it has no gap, as the valence and conduction bands touch. Without it there is none, as they touch.", "Its bands, in r²SCAN+rVV10, touch or overlap only slightly, and that functional can close a real gap."]}, "run_times": {"relaxation_and_ground_state": ["Our DFT code, r²SCAN+rVV10 single point, 4 runs (2 atoms): from 4 s to 6 s (both of those: 9×9×9 k-mesh, spin-polarised, light settings) on 4 vCPUs (AMD EPYC), summing to 21 s.", "Our DFT code, r²SCAN+rVV10 relaxation, 2 runs (2 atoms): 9 s (11×11×11 k-mesh, 5 steps) and 10 s (15×15×15 k-mesh, 2 steps) on 4 vCPUs (AMD EPYC).", "Our DFT code, r²SCAN+rVV10 single point with band energies, 3 runs (2 atoms, 9×9×9 k-mesh): from 4 s (bands at 2 k-points) to 10 s (bands at 332 k-points) on 4 vCPUs (AMD EPYC), summing to 20 s.", "Our DFT code, r²SCAN+rVV10 single point with density of states (2 atoms, 2,000 k-points): 6 s on 4 vCPUs (AMD EPYC).", "Our DFT code, r²SCAN+rVV10+SOC single point with density of states (2 atoms, 2,000 k-points): 9 s on 16 vCPUs (AMD EPYC).", "Our DFT code, r²SCAN+rVV10+SOC single point with band energies (2 atoms, 2,000 k-points, bands at 8 k-points): 12 s on 4 vCPUs (AMD EPYC).", "Together these used 7.6 vCPU-minutes."]}}